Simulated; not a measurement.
{"formula": "CaPd3O4", "space_group": "Pm-3n", "property": "phonon-limited electrical resistivity", "method": {"name": "An attempt at harmonic phonons and their coupling to the electrons by linear response in r²SCAN, without spin–orbit coupling, and then at the Boltzmann equation, whose result our own script scales to the converged plasma energy", "program": "dft"}, "notes": ["The DFT code relaxed the crystal again in r²SCAN, where its volume is the same. Linear response gave its harmonic phonons and their coupling to the electrons, on a mesh that stands for a supercell 12 Å wide. The electrons' smearing of 0.4 eV, with which the phonons were calculated, can hide a weak charge-density wave. For the sums over the Fermi surface, the phonons and their coupling were interpolated onto a much denser mesh."], "caution": "Some of these results are doubtful; see the notes after them.", "values": {"resistivity_300K_microohm_cm": null}, "structure": {"cell": {"a": 5.762}, "sites": [["Ca", "2a", 0, 0, 0], ["Pd", "6c", 0.25, 0, 0.5], ["O", "8e", 0.25, 0.25, 0.25]], "relaxed_in": "r²SCAN", "starting_structure": "a measured one from the Crystallography Open Database"}, "ground_state": {"method": "r²SCAN", "program": "dft", "energy_above_hull_meV_per_atom": 0, "magnetic_order": "none"}, "notes_on_the_results": {"notes": ["No value is given. It is a semimetal or a poor metal, with a plasma energy of 0.9 eV in r²SCAN, whose few carriers depend too much on the functional and the mesh.", "The run's numbers follow all the same. They may be far off.", "By the Boltzmann equation, phonons give a perfect crystal 50.3 μΩ cm at 300 K.", "Carriers, in r²SCAN: a plasma energy of 0.90 eV, 0.15 states per eV per atom at the Fermi level, and a root mean square speed of 0.16 × 10⁶ m/s.", "Scattering: λ = 0.05, and λ_tr = 0.06 with each collision counted by how much it turns the current. Half of λ_tr comes from phonons under 19.4 meV. The lifetime, by Drude's formula, is 119 fs.", "In μΩ cm, the resistivity is 1207 λ_tr over the square of the plasma energy in eV, times 0.88 for how fully 300 K excites the phonons, and times 0.66 for the rest: the current favours the states that scatter least, and the bands change within kT of the Fermi level. With only the temperature and the phonons' excitation changed, as in Ziman's formula, it rises by 0.402% per K at 300 K, and falls to 7.45 μΩ cm at 77 K, where that formula errs high. Half of the resistivity at 77 K comes from phonons under 9.0 meV.", "The mean free path, weighted by the current, is 36.3 nm. A square wire 8 nm wide along an edge of the cubic cell would have 204 μΩ cm, if its walls scatter every electron diffusely. Wires in other directions may differ: in our two tests on cubic metals, they gave up to 7% more in NiAl, and about twice as much in ReO₃.", "By Drude's formula, the resistivity is scaled from the plasma energy on the Fermi surface's mesh to the converged one. The mean free path isn't scaled, and its change with the mesh isn't given. With an eighth of the points on the mesh for the Fermi surface, the resistivity comes out 18% higher, and the wire's differs by 9%. The density of states on the mesh for the Fermi surface is 4% below the converged one, so λ is probably about as much too low. The figure that is given for the states at the Fermi level is the converged one, and not the mesh's. The phonons' own mesh wasn't refined.", "The remaining notes are on the crystal's structure and ground state.", "The ground state's bands, in r²SCAN, touch or overlap only slightly, and that functional can close a real gap."], "on_the_method": {"known_error": "In our tests it gave 0.35 to 1.6 times the measured resistivities of 37 compounds, and typically 0.85 times. Those runs had passed the checks that this one failed."}}, "run_times": {"this_property": ["r²SCAN single point, 2 runs (16 atoms): 4 s (54 k-points) and 11 s (500 k-points) on 4 vCPUs.", "r²SCAN relaxation (16 atoms, 256 k-points, 4 steps): 6 s on 16 vCPUs (AMD EPYC).", "r²SCAN DFPT electron–phonon coupling with its ground state, Boltzmann resistivity and Eliashberg equations (16 atoms, 6×6×6 k-mesh, 2×2×2 q-mesh, 14×14×14 fine k- and q-mesh): 22 min on 60 vCPUs (Intel Xeon).", "Together these used 22 vCPU-hours."]}}